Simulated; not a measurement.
{"formula": "BaLa2O4", "space_group": "Pnma", "property": "surface energy and band edges", "of": {"face": "(1 0 0)", "termination": "half a plane of Ba, with O at 0.39 Å beneath it as cut"}, "method": {"name": "r²SCAN on a slab, with HSE06 for the band edges that are marked so", "program": "dft", "known_error": "In our tests on ten faces, ionisation energies were on average 0.4 eV off in HSE06 and 0.8 in r²SCAN, and up to 1.1 and 1.7 too low (MgO), and seven faces' affinities 0.3 and 0.4 eV off on average, and up to 0.9 and 1.2; the surface energy is untested."}, "notes": ["The band edges are the crystal's own, and leave out the face's states in the gap.", "The cut leaves half of one plane on each side, and a face that ends in a whole plane can have very different values.", "The cut breaks 12.8 Ba–O (2.81 to 3.11 Å) and 4.3 La–O (2.41 Å) bonds per nm², for the two new faces together.", "The slab is bare and stoichiometric. A learned potential (PET-OMat) chose its cut and starting positions, from which r²SCAN relaxed it, with its middle held. A reconstruction may have been missed.", "The remaining notes are on the crystal's structure and ground state.", "The gap in r²SCAN is typically 20 to 30% too narrow, by our tests."], "caution": "The crystal's structure or ground state is in some doubt; see the notes after the results.", "values": {"surface_energy_J_per_m2": 0.82, "ionisation_energy_eV": 3.62, "electron_affinity_eV": 0.04, "ionisation_energy_hse06_eV": 4.27, "electron_affinity_hse06_eV": -0.27, "gap_at_face_eV": 2.77, "empty_surface_states_below_conduction_bottom_eV": 0.81, "tensile_surface_stress_averaged_over_directions_N_per_m": 0.1, "outer_atoms_move_out_from_slab_middle_A": {"Ba": -0.17}}, "structure": {"cell": {"a": 10.715, "b": 3.703, "c": 12.652}, "sites": [["Ba", "4c", 0.2508, 0.25, 0.1456], ["La", "4c", 0.0733, 0.25, 0.8851], ["La", "4c", 0.0844, 0.25, 0.3886], ["O", "4c", 0.0685, 0.25, 0.5777], ["O", "4c", 0.2853, 0.25, 0.8219], ["O", "4c", 0.3726, 0.25, 0.5163], ["O", "4c", 0.4913, 0.25, 0.2837]], "relaxed_in": "r²SCAN", "starting_structure": "a calculated one from the Materials Project", "slab": {"atoms": 56, "thickness_A": 21.4, "surface_cell": {"a": 3.7, "b": 12.65, "gamma": 90.0}}}, "ground_state": {"method": "r²SCAN", "program": "dft", "energy_above_hull_meV_per_atom": 0, "magnetic_order": "none"}, "notes_on_the_results": {"notes": ["The remaining notes are on the crystal's structure and ground state.", "Learned potentials relaxed some other structures of this formula and put them higher, and DFT didn't calculate them, so one may still be lower."]}, "run_times": {"this_property": ["The learned potential PET-OMat, first guess at the structure, which DFT may not use (28 atoms): 8 s on 4 vCPUs (AMD EPYC).", "The learned potential PET-OMat, screening and relaxations of candidate slabs, 4 runs: from 64 s (at most 128 atoms, 1 face) to 8.4 min (at most 128 atoms, 13 faces) on 16 vCPUs, summing to 13 min.", "r²SCAN relaxation in a fixed cell, 5 runs (cell with vacuum): from 65 s (28 atoms, 10 k-points, 6 steps) to 12 min (56 atoms, 10 k-points, 11 steps) on 16 vCPUs (AMD EPYC), summing to 25 min.", "r²SCAN single point, 7 runs (28 atoms): from 16 s (24 k-points) to 1.9 min (12 k-points, cell with vacuum) on 4 vCPUs (AMD EPYC), summing to 5.0 min.", "r²SCAN single point, 6 runs: from 33 s (56 atoms, 12 k-points, cell with vacuum) to 14 min (84 atoms, 60 k-points, cell with vacuum) on 16 vCPUs (AMD EPYC), summing to 24 min.", "r²SCAN single point with band energies, 2 runs (56 atoms, 12 k-points, bands at 21 k-points, cell with vacuum): 2.1 to 3.2 min each on 16 vCPUs.", "r²SCAN single point with band energies, 2 runs (28 atoms, bands at 1 k-point): 37 s (12 k-points) and 52 s (24 k-points) on 4 vCPUs (AMD EPYC).", "HSE06 single point with band energies (28 atoms, 12 k-points, bands at 2 k-points): 2.5 min on 16 vCPUs (AMD EPYC).", "HSE06 single point, 2 runs (28 atoms, cell with vacuum): 3.0 min (4 k-points) and 9.9 min (8 k-points) on 16 vCPUs.", "Together these used 22 vCPU-hours.", "These runs were for 4 cuts of its faces together."]}}